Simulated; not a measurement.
{"formula": "CsMgZn3P3", "space_group": "Pmm2", "property": "orbital make-up of the electronic states", "method": {"name": "r²SCAN, with Löwdin's projections of the states", "program": "our DFT code", "known_error": "In our tests on 61 crystals, our DFT code and VASP agreed within 0.05 eV on a centre and 1 point on a share nine times in ten, but another choice of orbitals often changes a share by 10 to 60% of itself, and typically moves a centre by 0.1 eV, or by 0.3 for an early metal's d and 0.7 for a metal's p."}, "notes": ["Our DFT code projects the states on free atoms' orbitals, made orthogonal by Löwdin's method, and our own script averages over energy, so counts and shares are approximate.", "A shell's centre is the mean energy of the middle 80% of its filled states, over all its element's atoms, and its marks are the means around their 10% and 90% points. Its count includes its share of the bonds, so a formally empty shell has one too.", "In our tests against measurement (in arXiv:1505.05245 and arXiv:2007.11150), r²SCAN put the d states of Zn and Cd 1.6 to 3.2 eV too high.", "Energies are from the valence-band top, and states are counted down to −17 eV. A shell may have gaps between its marks, so its centre is a mean and needn't be a level. Weight in a distant band can pull a mark far out, and the centre too.", "The shares of the highest filled and the lowest empty state are means over any states that are degenerate with them. Those within 0.3 eV can differ, since a flatter band nearby can outweigh that state.", "The empty d shell of Cs isn't projected on, so the other atoms' shares take in part of that weight.", "These states are calculated without spin–orbit coupling, which would split Cs 5p."], "caution": "Some of these results are doubtful; see the notes after them.", "structure": {"cell": {"a": 4.078, "b": 4.179, "c": 10.462}, "sites": [["Cs", "1a", 0, 0, 0], ["Mg", "1c", 0.5, 0, 0.3558], ["Zn", "1b", 0, 0.5, 0.3481], ["Zn", "1b", 0, 0.5, 0.6561], ["Zn", "1c", 0.5, 0, 0.656], ["P", "1a", 0, 0, 0.5075], ["P", "1d", 0.5, 0.5, 0.2278], ["P", "1d", 0.5, 0.5, 0.7748]], "relaxed_in": "r²SCAN", "starting_structure": "a calculated one from the Open Quantum Materials Database"}, "values": {"filled_shells": {"Cs 5p": {"electrons_per_atom": 6.0, "centre_eV": -8.84, "lower_mark_eV": -9.3, "upper_mark_eV": -8.5}, "Zn 3d": {"electrons_per_atom": 10.0, "centre_eV": -7.1, "lower_mark_eV": -7.4, "upper_mark_eV": -6.7}, "P 3p": {"electrons_per_atom": 4.8, "centre_eV": -2.36, "lower_mark_eV": -5.6, "upper_mark_eV": -0.6}}, "shares_within_0.3_eV_of_the_valence_band_top_percent": {"P 3p": 91, "Zn 3d": 4, "the rest": 4}, "shares_within_0.3_eV_of_the_conduction_band_bottom_percent": {"P 3p": 6, "Zn 3d": 1, "the rest": 93}, "shares_of_the_highest_filled_state_percent": {"P 3p": 92, "Zn 3d": 5, "the rest": 3}, "shares_of_the_lowest_empty_state_percent": {"P 3p": 2, "Zn 3d": 1, "the rest": 97}}, "ground_state": {"method": "r²SCAN", "program": "our DFT code", "energy_above_hull_meV_per_atom": 6, "magnetic_order": "none"}, "notes_on_the_results": {"notes": ["The highest energy at which Cs 5p holds most of the states is −8.40 eV, and the next band begins 0.80 eV above that.", "The rest of the states lies in shells that aren't named, such as most elements' outer s, or in no orbital, as between the atoms. At the conduction-band bottom it is so large that the named shells are a poor description. Most metals' empty p shells aren't projected on, so their neighbours' counts and shares take in part of that weight.", "The remaining notes are on the crystal's structure and ground state.", "At its size, the gap in r²SCAN is typically 20 to 40% too narrow, by our tests, and can be under half the real one."]}, "run_times": {"this_property": ["Our DFT code, r²SCAN single point with density of states (8 atoms, 147 k-points, 1,092-point k-mesh for the density of states): 31 s on 16 vCPUs (Intel Xeon)."]}}